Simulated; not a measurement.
{"formula": "Sr2CuF8", "space_group": "C2/m", "property": "magnetic moments under pressure", "method": {"name": "r²SCAN, from cells of slightly less and more volume with the shape and atoms relaxed, at 0 K", "program": "dft", "known_error": "In our tests of r²SCAN on three strongly magnetic metals, the net moment's fall with pressure was within 12% of the measured one in two of them, but three times too small in YFe₂, and in 29 crystals whose d ln m/d ln V was 1 or more, another meta-GGA found no magnetic order in half, and typically differed by a factor of two in the rest."}, "notes": ["The remaining notes are on the crystal's structure and ground state.", "Without a U, r²SCAN can turn an insulating oxide or halide with moments into a metal.", "r²SCAN can give a metal moments that are too large, or that the real one lacks, and can choose the wrong order."], "caution": "Some of these results are doubtful; see the notes after them.", "values": {"log_moment_slope_with_log_volume": 0.04, "hydrostatic_bulk_modulus_GPa": 59.0}, "structure": {"cell": {"a": 13.956, "b": 4.323, "c": 9.891, "beta": 110.67}, "sites": [["Sr", "4i", 0.1605, 0, 0.0772], ["Sr", "4i", 0.1737, 0, 0.5925], ["Cu", "4i", 0.4932, 0, 0.7538], ["F", "4i", 0.0005, 0, 0.4022], ["F", "4i", 0.0059, 0, 0.1657], ["F", "4i", 0.2294, 0, 0.3622], ["F", "4i", 0.2291, 0, 0.874], ["F", "4i", 0.3849, 0, 0.8084], ["F", "4i", 0.3984, 0, 0.3007], ["F", "4i", 0.3998, 0, 0.5771], ["F", "4i", 0.4169, 0, 0.0676]], "relaxed_in": "r²SCAN", "starting_structure": "a calculated one from the Alexandria database"}, "ground_state": {"method": "r²SCAN", "program": "dft", "energy_above_hull_meV_per_atom": 70, "magnetic_order": "ferromagnetic", "kind_of_order_is_decided_in_this_method": false}, "notes_on_the_results": {"notes": ["With 2% less and more volume (steps of 0.02 in ln V), and the shape and atoms relaxed, in the same magnetic order, the pressure changes by +1.24 and −1.12 GPa, which is a bulk modulus of 59.0 GPa. Each 1% of volume changes a by 0.61%, b by 0.17% and c by 0.17%, and the angles too.", "The integral of the spin density's size, which is 0.10 μB per atom, changes by −0.07% when squeezed and by +0.09% when stretched, so d ln m/d ln V is 0.04. The net moment doesn't change.", "Its elastic constants didn't settle whether the structure is mechanically stable, and these results are for it with its symmetry kept.", "The remaining notes are on the crystal's structure and ground state.", "The crystal's relaxation began in space group Immm with 11 atoms in the primitive cell, and didn't keep that symmetry.", "The magnetic order is undecided, since the lowest states are too close to rank with confidence.", "The ground state's Fermi level lies about 0.3 eV below a gap of about 0.5 eV, with 1 hole between them for every 22 atoms."]}, "run_times": {"this_property": ["r²SCAN relaxation in a fixed cell, 9 runs (44 atoms, 216 k-points, spin-polarised): from 3.1 min (2 steps) to 12 min (6 steps) on 16 vCPUs (Intel Xeon), summing to 63 min."]}}